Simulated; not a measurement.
{"formula": "TlAlCr2O8", "space_group": "C2/m", "property": "spin–orbit splittings at the band edges", "method": {"name": "r²SCAN with spin–orbit coupling", "program": "dft", "known_error": "In our tests on 11 semiconductors with no atom heavier than tellurium, r²SCAN's split-off energies were typically 5% under the measured ones (in Carrier and Wei, arXiv:cond-mat/0403409), while its gaps are usually too narrow, and its spin splittings have had only one test against measurement (Sakano et al., arXiv:1205.3005)."}, "notes": ["The bands, and so the gap, were made self-consistent with spin–orbit coupling, with no atom moved.", "The crystal has an inversion, which with time reversal keeps every level twofold, so no band's spins are split.", "Coordinates of k are in the reciprocal axes of the conventional cell.", "The remaining notes are on the crystal's structure and ground state.", "In a chromate or an alkali metal's vanadate, the gap in r²SCAN can be too wide, as four were by 15 to 23% in our tests."], "structure": {"cell": {"a": 8.653, "b": 5.361, "c": 7.759, "beta": 94.57}, "sites": [["Tl", "2a", 0, 0, 0], ["Al", "2c", 0, 0, 0.5], ["Cr", "4i", 0.3687, 0, 0.7006], ["O", "4i", 0.214, 0, 0.5659], ["O", "4i", 0.3244, 0, 0.897], ["O", "8j", 0.0273, 0.2453, 0.3304]], "relaxed_in": "r²SCAN", "starting_structure": "a calculated one, made by putting other elements into a structure from the Materials Project or the Crystallography Open Database and relaxing it with the learned potential PET-OMat"}, "values": {"r²SCAN_gap_without_the_coupling_eV": 2.61, "r²SCAN_gap_with_the_coupling_eV": 2.6, "valence_top_at": "near k = (0.54, 0.14, −0.4)", "conduction_bottom_at": "zone-boundary point k = (1, 0, 0)", "valence_spin_splitting_meV": 0, "valence_spin_splitting_coefficient_α_eV_Å": 0, "conduction_spin_splitting_meV": 0, "conduction_spin_splitting_coefficient_α_eV_Å": 0}, "ground_state": {"method": "r²SCAN", "program": "dft", "energy_above_hull_meV_per_atom": 0, "magnetic_order": "none"}, "notes_on_the_results": {"notes": ["Without the coupling, neither edge is a threefold level that lies clear of the other bands, so no split-off energy is given."]}, "run_times": {"this_property": ["r²SCAN+SOC single point with band energies (12 atoms, 48 k-points, with a search for the band edges over many further k-points): 9 s on 16 vCPUs (AMD EPYC)."]}}